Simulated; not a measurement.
{"formula": "KHSeO3", "space_group": "P-1", "property": "lattice thermal conductivity", "of": {"temperature_K": 300}, "method": {"name": "the phonons' Boltzmann equation with three-phonon, four-phonon and isotope scattering, and wave-like tunnelling between branches, on forces from r²SCAN", "program": "The DFT code, and phono3py 4.13, with our own scripts for the force constants, the four-phonon rates and the isotopes' scattering", "known_error": "In our test of r²SCAN near 300 K on 7 crystals with such strongly damped phonons, it was typically a factor of 1.4 from the measured value, and mostly too low. None of those was a metal or a magnet, or held hydrogen. Our first tests had four-phonon rates from the quartic constants alone. With this record's method, on r²SCAN's or r²SCAN+rVV10's forces from the DFT code, 68 crystals' conductivities near 300 K lay a median of 12% above their measured values, and missed them by a factor of 1.3 on average. Most of those have no molecular ion."}, "notes": ["The crystal is taken as perfectly ordered, and any mixing of its elements on one kind of site, as in a solid solution, would usually lower the conductivity, and greatly if their masses differ widely.", "The conductivity is a mean over directions, for the perfect lattice as it is at 0 K, whether or not that survives to this temperature.", "The force constants were fitted to the forces in 142 randomly displaced supercells, with Born charges found by perturbation theory with r²SCAN.", "The strongest bonds set the cubic forces' share, which says little of a loosely held atom.", "The carriers' medians are weighted by the heat that each mode carries, and that of the free path needn't be the product of the other two. These medians follow whichever modes still carry the heat, so more scattering can raise them.", "Branches are counted from the lowest at each wavevector.", "The phonons' mesh has 693 wavevectors, and a listed mode's share of the heat is that of all its equivalent wavevectors together. The modes nearest Γ also stand for the longer waves that the mesh misses, so their shares, and those of the lowest frequencies, depend on the mesh.", "Tunnelling between branches is in the conductivity, and is left out of the shares of the heat and of the medians.", "Hydrogen's zero-point motion is large, and its effect on the force constants is left out. In our test, r²SCAN gave LiH 1.5 times its measured conductivity, and NaH 3 times a pressed pellet's.", "An element's sites are numbered in the order in which the structure lists them.", "Wavevectors q are in the reciprocal axes of the conventional cell.", "The remaining notes are on the crystal's structure and ground state.", "The gap in r²SCAN is typically 20 to 30% too narrow, by our tests."], "caution": "Some of these results are doubtful; see the notes after them.", "structure": {"cell": {"a": 5.001, "b": 5.723, "c": 6.697, "alpha": 109.57, "beta": 107.19, "gamma": 91.27}, "sites": [["K", "2i", 0.1401, 0.3606, 0.2755], ["H", "2i", 0.2391, 0.8992, 0.4524], ["Se", "2i", 0.4439, 0.1764, 0.8251], ["O", "2i", 0.2226, 0.8471, 0.1795], ["O", "2i", 0.2625, 0.8876, 0.602], ["O", "2i", 0.3449, 0.3955, 0.7177]], "relaxed_in": "r²SCAN", "starting_structure": "a calculated one from the Materials Project"}, "values": {"conductivity_W_per_m_K": 1.1, "conductivity_by_axis_W_per_m_K": {"a": 1.1, "b": 1.1, "c": 1.1}, "principal_conductivities_W_per_m_K": [0.98, 1.2, 1.2], "isotopically_pure_conductivity_W_per_m_K": 1.1, "conductivity_in_100_nm_grains_W_per_m_K": 1.0, "conductivity_by_axis_within_one_100_nm_grain_W_per_m_K": {"a": 0.99, "b": 1.0, "c": 0.98}, "frequency_below_which_heat_is_carried_in_100_nm_grains_cm-1": {"50%": 52, "90%": 192}, "percent_of_heat_by_the_lowest_three_branches_in_100_nm_grains": 71, "lattice_thermal_diffusivity_mm2_per_s": 0.55, "isochoric_heat_capacity_MJ_per_m3_K": 2.04, "heat_carriers": {"median_free_path_nm": 5.8, "median_speed_km_per_s": 2.0, "median_lifetime_ps": 2.9, "percent_of_heat_capacity_that_carries_half_the_heat": 1.8}, "frequency_below_which_heat_is_carried_cm-1": {"50%": 49, "90%": 159}, "percent_of_heat_by_frequency_cm-1": {"0 to 50": 51, "50 to 100": 31, "100 to 150": 8, "150 to 200": 2, "200 to 250": 2, "250 to 300": 0, "300 to 350": 0, "350 to 400": 1, "400 to 450": 2, "over 450": 3}, "percent_of_heat_by_branch": {"1": 22, "2": 26, "3": 26, "4": 3, "5": 3, "6": 2, "7 to 36": 19}, "modes_that_carry_the_most_heat": [{"branch": 3, "at": "q = (1/11, 0, 0)", "equivalent_wavevectors": 2, "frequency_cm-1": 22, "speed_km_per_s": 3.6, "lifetime_ps": 16, "percent_of_heat": 2.6}, {"branch": 3, "at": "q = (0, 1/9, −1/7)", "equivalent_wavevectors": 2, "frequency_cm-1": 34, "speed_km_per_s": 3.9, "lifetime_ps": 9.2, "percent_of_heat": 2.1}, {"branch": 2, "at": "q = (0, 0, 1/7)", "equivalent_wavevectors": 2, "frequency_cm-1": 19, "speed_km_per_s": 2.4, "lifetime_ps": 22, "percent_of_heat": 1.9}, {"branch": 3, "at": "q = (0, 1/9, 0)", "equivalent_wavevectors": 2, "frequency_cm-1": 27, "speed_km_per_s": 3.9, "lifetime_ps": 7.7, "percent_of_heat": 1.6}, {"branch": 3, "at": "q = (1/11, 0, −1/7)", "equivalent_wavevectors": 2, "frequency_cm-1": 29, "speed_km_per_s": 3.3, "lifetime_ps": 9.0, "percent_of_heat": 1.4}, {"branch": 2, "at": "q = (0, 1/9, 0)", "equivalent_wavevectors": 2, "frequency_cm-1": 16, "speed_km_per_s": 2.6, "lifetime_ps": 13, "percent_of_heat": 1.2}, {"branch": 1, "at": "q = (0, 0, 1/7)", "equivalent_wavevectors": 2, "frequency_cm-1": 16, "speed_km_per_s": 2.0, "lifetime_ps": 19, "percent_of_heat": 1.1}, {"branch": 3, "at": "q = (0, 0, 1/7)", "equivalent_wavevectors": 2, "frequency_cm-1": 29, "speed_km_per_s": 3.5, "lifetime_ps": 5.8, "percent_of_heat": 1.1}], "heat_capacity_weighted_anharmonic_linewidth_percent_of_frequency": 4.3, "cubic_forces_at_classical_thermal_displacements_percent_of_harmonic": 21, "four_phonon_percent_of_heat_carrying_phonons_scattering": 14, "tunnelling_percent_of_conductivity": 20}, "ground_state": {"method": "r²SCAN", "program": "dft", "energy_above_hull_meV_per_atom": 0, "magnetic_order": "none"}, "notes_on_the_results": {"notes": ["The isotopes' scattering is by Tamura's formula, with each atom's density of modes from our own sum over 27,777 wavevectors, in place of phono3py's widths.", "The four-phonon rates are our own sum of the golden rule. Beside the quartic constants, their amplitude has the cubic ones in second order, which cancel much of the quartic term where stiff bonds swing.", "Resonances, which the three-phonon rates already count, are subtracted from the four-phonon ones, and a rate that then falls below zero is set to zero.", "The direction of the lowest principal value lies 41° from c.", "The conductivity would be 15% higher without four-phonon scattering, and unchanged in the relaxation-time approximation.", "Our own correction for the longest sound waves, which phono3py's mesh samples poorly, gives 9% of the conductivity.", "The grains' walls are taken to scatter every phonon. The conductivity in grains includes 0.23 W/(m K) of tunnelling, which was calculated again with the walls' scattering added to the modes' widths. The values by axis within one grain include tunnelling.", "Tunnelling isn't calculated again for the mean values without four-phonon scattering and with one isotope of each element, but is held at 0.23 W/(m K).", "By the fitted force constants, the lowest optical mode at Γ is 85 cm⁻¹, with 70% of its kinetic energy on Se and 25% on O (11% on O1); and the lowest mode of the waves that double the cell, at q = (0, 0, 1/2), is 50 cm⁻¹, moving the atoms mostly along b, with 56% of its kinetic energy on Se, 27% on O (13% on O1) and 17% on K. A mode can be low because its atoms are heavy, so these shares needn't show which atom is held most loosely.", "At 300 K its phonons are strongly damped. Heat then also shifts their frequencies, which is left out, and can change the value by a third or more.", "A separate calculation of its harmonic spectrum, by frozen waves, found no imaginary mode at its own wavevectors."]}, "run_times": {"this_property": ["Drawing of randomly displaced supercells: 2 s on 4 vCPUs (AMD EPYC).", "r²SCAN single point, 50 runs: from 4 s (60 atoms, 6 k-points) to 11 s (60 atoms, 9 k-points) on 16 vCPUs (AMD EPYC), summing to 7.1 min.", "r²SCAN single point, 96 runs: from 11 s (36 atoms, 2×2×2 k-mesh) to 26 s (48 atoms, 2×2×2 k-mesh) on 4 vCPUs (AMD EPYC), summing to 28 min.", "r²SCAN DFPT permittivity and Born charges with their ground state (12 atoms, 60 k-points, further k-points of its own for the field's response): 13 s on 16 vCPUs (AMD EPYC).", "phono3py and our own script, phonon Boltzmann transport with three-phonon scattering and randomly sampled four-phonon processes, after a fit of force constants to given forces (12 atoms, 693 three-phonon q-points): 23 min on 16 vCPUs (AMD EPYC).", "Together these used 9.9 vCPU-hours."]}}